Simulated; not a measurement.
{"formula": "VCu5Al2", "space_group": "P4/mmm", "property": "relaxed structure and formation energy", "method": {"name": "r²SCAN", "program": "dft", "known_error": "On magnetic metals in our tests, it missed measured formation enthalpies by 0.08 eV per atom and volumes by 2% on average. Its competing phases and elements may have used any of our builds. Put on one zero, their energies agreed within 0.13 meV per atom in nine of ten, but about one magnetic run in fifty ended in another state."}, "notes": ["A learned potential took the relaxation's first steps, and DFT finished it. No distortion of lower symmetry was looked for, except any that an order of spins or orbitals brings, so the crystal may be unstable against one.", "The hull is built from a list of measured and predicted phases of these elements, in the same method. Most of those were relaxed by a learned potential and then loosely by DFT, which in a few left the potential's cell as it was.", "In our tests the cohesive energies of 22 transition metals missed by 0.4 eV per atom on average, and a compound carries its elements' errors in proportion.", "The states at the Fermi level are averaged over about 0.1 eV.", "A label such as Cu1 counts that element's sites, in the structure's order.", "The formation energy is relative to bcc V, fcc Cu and fcc Al.", "Our list of phases has no other structure of this formula, so none was compared.", "r²SCAN can give a metal moments that are too large, or that the real one lacks, and can choose the wrong order."], "values": {"formation_energy_eV_per_atom": -0.148, "energy_above_hull_meV_per_atom": 65, "cohesive_energy_eV_per_atom": 4.06, "band_gap_eV": 0.0, "states_at_fermi_level_per_eV_per_atom": 0.2, "unenhanced_sommerfeld_coefficient_mJ_per_K2_per_mol_of_atoms": 0.48, "density_g_per_cm3": 6.95, "volume_Å3_per_atom": 12.61, "magnetic_order": "antiferromagnetic", "kind_of_order_is_decided_in_this_method": true, "net_moment_μB_per_formula_unit": 0.0, "dimensions_of_bonding": 3, "is_polar": false, "nearest_neighbours_Å": {"Cu–Al": 2.52, "Cu–Cu": 2.52, "V–Cu": 2.56}, "neighbours": {"V": "8 Cu at 2.56 Å and 6 Al (4 at 2.91 and 2 at 2.97 Å)", "Cu1": "8 Cu at 2.52 Å and 6 Al (4 at 2.91 and 2 at 2.97 Å)", "Cu2": "7 Cu (2 at 2.52, 1 at 2.89 and 4 at 2.91 Å), 4 Al (2 at 2.52 and 2 at 2.56 Å) and 2 V at 2.56 Å", "Al1": "12 Cu (8 at 2.52 and 4 at 2.91 Å) and 2 V at 2.97 Å", "Al2": "10 Cu (8 at 2.56 and 2 at 2.97 Å) and 4 V at 2.91 Å"}, "lowest_mixture_of_other_formulas": [{"formula": "Cu3Al", "space_group": "Pmmn", "share_of_atoms": 0.833, "formation_energy_eV_per_atom": -0.199, "structure_is_from": "the Materials Project"}, {"formula": "V3Al", "space_group": "Fm-3m", "share_of_atoms": 0.167, "formation_energy_eV_per_atom": -0.278, "structure_is_from": "our own calculations"}], "energy_above_that_mixture_meV_per_atom": 65}, "structure": {"cell": {"a": 4.12, "c": 5.946}, "sites": [["V", "1a", 0, 0, 0], ["Cu", "1d", 0.5, 0.5, 0.5], ["Cu", "4i", 0, 0.5, 0.257], ["Al", "1b", 0, 0, 0.5], ["Al", "1c", 0.5, 0.5, 0]], "relaxed_in": "r²SCAN", "before_relaxation": {"source": "a calculated one from the Open Quantum Materials Database", "space_group": "P4/mmm", "cell": {"a": 4.159, "c": 5.844}, "sites": [["V", "1a", 0, 0, 0], ["Cu", "1d", 0.5, 0.5, 0.5], ["Cu", "4i", 0, 0.5, 0.25], ["Al", "1b", 0, 0, 0.5], ["Al", "1c", 0.5, 0.5, 0]]}}, "notes_on_the_results": {"notes": ["Its electrons could fill whole bands, but these overlap the next by at least 1.09 eV."]}, "run_times": {"relaxation_and_ground_state": ["The learned potential PET-OMat, first guess at the structure, which DFT may not use (8 atoms): 11 s on 4 vCPUs (Intel Xeon).", "r²SCAN single point, 7 runs: from 11 s (8 atoms, 490 k-points, light settings) to 36 s (8 atoms, 864 k-points, spin-polarised) on 4 vCPUs (Intel Xeon), summing to 2.6 min.", "r²SCAN single point, 5 runs (16 atoms, spin-polarised): from 8 s to 29 s (both of those: 256 k-points, light settings) on 16 vCPUs, summing to 84 s.", "r²SCAN relaxation, 2 runs (spin-polarised, 5 steps): 11 s (8 atoms, 392 k-points) and 21 s (16 atoms, 200 k-points) on 16 vCPUs.", "r²SCAN single point with band energies (16 atoms, 432 k-points, bands at 105 k-points, spin-polarised): 68 s on 16 vCPUs (Intel Xeon).", "Together these used 60 vCPU-minutes."]}}